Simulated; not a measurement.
{"formula": "AsP3", "space_group": "Cm", "property": "band gap", "method": {"name": "HSE06, without phonons or spin–orbit coupling, but for the values that name the coupling", "program": "dft", "known_error": "In our tests on 27 semiconductors to which it gave under 1 eV, HSE06 missed the measured gap by 0.2 eV on average."}, "notes": ["The change that spin–orbit coupling makes to the gap is from HSE06 made self-consistent with it.", "Coordinates of k are in the reciprocal axes of the conventional cell."], "structure": {"cell": {"a": 10.798, "b": 3.388, "c": 4.524, "beta": 91.86}, "sites": [["As", "2a", 0, 0, 0], ["P", "2a", 0.209, 0, 0.1915], ["P", "2a", 0.5108, 0, 0.6492], ["P", "2a", 0.708, 0, 0.5155]], "relaxed_in": "r²SCAN+rVV10", "starting_structure": "a calculated one from the Alexandria database"}, "values": {"band_gap_eV": 0.44, "gap_type": "direct", "valence_top_at": "zone-boundary point k = (1, 0, 0)", "conduction_bottom_at": "zone-boundary point k = (1, 0, 0)", "least_direct_gap_eV": 0.44, "band_gap_with_spin_orbit_eV": 0.44, "least_direct_gap_with_spin_orbit_eV": 0.44}, "ground_state": {"method": "r²SCAN+rVV10", "program": "dft", "energy_above_hull_meV_per_atom": 29, "band_gap_eV": 0.1, "magnetic_order": "none"}, "run_times": {"this_property": ["HSE06 single point with band energies, 2 runs (4 atoms, 192 k-points): 12 s (bands at 2 k-points) and 12 s (bands at 5 k-points) on 16 vCPUs (AMD EPYC).", "r²SCAN+SOC single point with band energies (4 atoms, 144 k-points, with a search for the band edges over many further k-points): 11 s on 16 vCPUs (AMD EPYC).", "HSE06+SOC single point with band energies, 2 runs (4 atoms, 192 k-points): 56 s (bands at 1 k-point) and 59 s (bands at 5 k-points) on 16 vCPUs (AMD EPYC).", "r²SCAN single point, 2 runs (4 atoms): 7 s (135 k-points) and 11 s (480 k-points) on 4 vCPUs (AMD EPYC).", "r²SCAN single point with band energies, 2 runs (4 atoms, 270 k-points): 8 s (bands at 5 k-points) and 14 s (bands at 404 k-points) on 4 vCPUs (AMD EPYC).", "Together these used 43 vCPU-minutes."]}}